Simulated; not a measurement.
{"title": "N₂H₄(g) + H* → N₂H₃* + H₂(g), at a surface Al atom on AlN(11-20)", "sort": "exchange with a surface group", "process": "epitaxy on AlN from the vapour, or its doping, pretreatment or contamination", "equation": "N₂H₄(g) + H* → N₂H₃* + H₂(g)", "surface": "AlN(11-20): the unreconstructed a-plane. It is clean but for the reacting site. The site is two bonded surface atoms (Al and N), which each bear H. The step takes place at the first of those two atoms. In the equation, * marks a group on the surface.", "molecules": ["hydrazine"], "series": [{"series": "exchange with a surface group, as the reaction changes (crystal: AlN; face: (11-20); cover of the other sites: none; other atom's group: H; at a surface Al atom)", "what_changes": "the reaction", "here": "N₂H₄(g) + H* → N₂H₃* + H₂(g)"}, {"series": "exchange with a surface group, as the crystal changes (reaction: N₂H₄(g) + H* → N₂H₃* + H₂(g); face: (11-20); cover of the other sites: none; other atom's group: H)", "what_changes": "the crystal", "here": "AlN, at a surface Al atom"}, {"series": "exchange with a surface group, as the face changes (reaction: N₂H₄(g) + H* → N₂H₃* + H₂(g); crystal: AlN; cover of the other sites: none; other atom's group: H; at a surface Al atom)", "what_changes": "the face", "here": "(11-20)"}], "method": {"slab": "The slab has 5 atomic layers, and was built at the bulk's r²SCAN+rVV10 lattice constants. Its lowest layer is held, as is the underside's ending of H. The top's reconstruction and cover were chosen, and weren't tested against others. For this record DFT relaxed all but the 32 held atoms of the slab's 98 (Al₄₀N₄₀H₁₈), in a periodic cell of 10.75 by 9.95 Å at 90° (1.07 nm²) that is 22.5 Å high. Any DFT that went into making the slab beforehand, as for its lattice constants, was done in our DFT code, another plane-wave PAW code.", "dft": "Plane-wave PAW DFT in VASP 6.6.1, with a cutoff of 500 eV, a 2×2 mesh of k-points shifted from Γ by 0.5 and 0.5 of a step, Gaussian smearing of 0.02 eV and a dipole correction. Each gas is one molecule in a box, at the same cutoff. The PAW datasets are VASP's Al, H_GW and N_GW_new, whose projectors are applied in real space on slabs. Structures were converged on r²SCAN+rVV10's own forces, to 0.03 eV/Å unless a doubt says otherwise, by our optimiser, in which a learned potential only chooses the next point. Each energy is then a single point from a fresh start, with its total moment held at a whole number. Where a closed shell on a slab had orbitals that polarise easily, or a narrow gap, a start with opposed moments was tried too, and a triplet if that won, if the gap was narrow or, in r²SCAN+rVV10, if one atom had filled and empty levels close together. A molecule with a small gap was tried at other total moments. Other methods began from r²SCAN+rVV10's moments, and on a slab kept an open shell's total. The lowest state is given, and that search can miss a lower one. The values in HSE06-D3(BJ), rev-vdW-DF2 and RPBE are such single points on r²SCAN+rVV10's structures, and not those methods' own minima or saddles. RPBE has no dispersion term, so can put a state that dispersion binds, as it does a large adsorbed molecule, far too high. Short launches in RPBE start each run, seed its spins, and print the charges of r²SCAN+rVV10's orbitals, which they then hold still. Their energies and forces, of which VASP can warn, aren't used.", "search": "Paths were searched with the potential PET-MAD (PET-MAD-S 1.6, learned from r²SCAN without spin), with D3(BJ) added. From 1 choice of reacting atoms it relaxed 144 poses with the bonds half made, tried to climb from 17 of them to saddles, and drove the bonds from 10 other starts, and found 19 paths, repeats included. 3 of the lowest paths were then tried in DFT. The record gives one that runs downhill from the gas if there is one, and otherwise the lowest, preferring those without side reactions. Each saddle has a negative curvature in DFT, and was followed down on both sides. A lower path, or another reaction altogether, may exist. Any barrier between the gas and the path's start wasn't searched for in DFT.", "zero_point_terms": "They are harmonic, from the vibrations of 12 atoms at and around the reacting bonds, with all the others held. Each is for r²SCAN+rVV10's own states, and needn't suit a method whose value is between others. DFT's are from central differences of 0.03 Å, which soften the turning of an X–H, so that a free H₂'s or HF's reads up to about 200i cm⁻¹. "}, "known_errors": ["This sort of step hasn't been checked against measurements. Where 17 of our saddles' energies from the gas were set against experiments, mostly for small molecules on silicon and metals, r²SCAN+rVV10 was off by 0.38 eV on average (70% of their mean size), and too low in 16. On the same structures the error was 0.30 eV (55%) in rev-vdW-DF2, 0.28 eV (51%) in RPBE. These checks, and any counts of repeated searches, are from calculations in our DFT code, another code. On our DFT code's structures for 81 cases, VASP's barriers and energies differed from that code's by a mean 0.016 eV in r²SCAN+rVV10 (1.4% of their mean size), by 0.009 eV or less in HSE06-D3(BJ) and RPBE (under 1%), and by 0.031 eV in rev-vdW-DF2 (3%). In the 38 quickest of 64 cases that were repeated whole, r²SCAN+rVV10's values differed by a median 0.013 eV (1%). But three of those searches ended with another path or site, and had values up to fourfold, or 1.5 eV, apart.", "In 94 random steps of this kind, a second search with two to four times the tries found a path more than 0.1 eV lower, or one with no barrier, in 6, where barriers averaged 1.0 eV. Six slower ones hadn't ended, and neither search can find a mechanism that wasn't among its routes.", "In our DFT code, a finer k-mesh moved barriers and reaction energies by under 0.01 eV on average (under 1%), and by 0.17 eV at most.", "Energies are electronic ones, extrapolated to no smearing, with no zero-point, thermal or entropy terms and no spin–orbit coupling. They hold for this slab and coverage, and the slab's size wasn't varied for this case."], "doubts": ["Some of these results are doubtful; see the notes after them."], "reacting_bonds": {"site_and_mechanism": "the molecule's H atom bonds to the surface group's H atom, and the rest of the molecule stays on the surface", "bonds_to_form": ["H101–H97"], "bonds_to_break": ["N100–H101", "Al10–H97"], "pairs_that_the_search_drew_together": ["N100–Al10"]}, "outcome": "Two saddles were found on the path.", "values": [{"quantity": "barrier", "definition": "The energy of saddle 1 less that of the adsorbed complex. It's the path's largest rise from a minimum to a later saddle. The path itself starts 0.14 eV above the latter, and no barrier between those two was calculated.", "eV": {"r²SCAN+rVV10": 1.4, "HSE06-D3(BJ)": 1.46, "rev-vdW-DF2": 1.35, "RPBE": 1.16}, "agreement": "The slab's 3 methods with dispersion span 0.11 eV, or 8% of r²SCAN+rVV10's value.", "zero_point_term_to_add_eV": {"r²SCAN+rVV10": -0.08}}, {"quantity": "saddle's energy from the gas", "definition": "The energy of saddle 1 less that of the reactants apart. It's negative where the saddle lies below the gas's level.", "eV": {"r²SCAN+rVV10": -1.09, "HSE06-D3(BJ)": -0.96, "rev-vdW-DF2": -1.0, "RPBE": -0.3}, "agreement": "The slab's 3 methods with dispersion agree on the sign, and span 0.13 eV, or 12% of r²SCAN+rVV10's value. RPBE, without dispersion, has the same sign as r²SCAN+rVV10.", "zero_point_term_to_add_eV": {"r²SCAN+rVV10": -0.04}}, {"quantity": "reverse barrier", "definition": "The energy of saddle 1 less that of intermediate 1. It's the largest such rise on the way back from the path's end.", "eV": {"r²SCAN+rVV10": 0.73, "HSE06-D3(BJ)": 0.72, "rev-vdW-DF2": 0.68, "RPBE": 0.52}, "agreement": "The slab's 3 methods with dispersion span 0.05 eV, or 7% of r²SCAN+rVV10's value.", "zero_point_term_to_add_eV": {"r²SCAN+rVV10": -0.03}}, {"quantity": "adsorption energy", "definition": "The energy of the adsorbed complex less that of the reactants apart. It's negative where the gas binds, before it reacts. Only places near the reacting sites were searched.", "eV": {"r²SCAN+rVV10": -2.48, "HSE06-D3(BJ)": -2.42, "rev-vdW-DF2": -2.35, "RPBE": -1.46}, "agreement": "The slab's 3 methods with dispersion agree on the sign, and span 0.13 eV, or 5% of r²SCAN+rVV10's value. RPBE, without dispersion, has the same sign as r²SCAN+rVV10.", "zero_point_term_to_add_eV": {"r²SCAN+rVV10": 0.04}}, {"quantity": "reaction energy", "definition": "The energy of the products apart less that of the reactants apart. It's negative where the step releases energy. The surface after was relaxed from this path's end, and may not be in its lowest form.", "eV": {"r²SCAN+rVV10": -1.51, "HSE06-D3(BJ)": -1.34, "rev-vdW-DF2": -1.43, "RPBE": -0.77}, "agreement": "The slab's 3 methods with dispersion agree on the sign, and span 0.17 eV, or 11% of r²SCAN+rVV10's value. RPBE, without dispersion, has the same sign as r²SCAN+rVV10.", "zero_point_term_to_add_eV": {"r²SCAN+rVV10": -0.15}}, {"quantity": "reaction energy to the lowest product found", "definition": "The same equation's energy, to the lowest product of a separate search over sites and conformers, which a learned potential proposed and DFT relaxed. No path to that product was calculated. This case's series take this value. In it Al10 is bonded to N12, N100, N24 and N7; N100 is bonded to H102, N99 and Al10. It's also held by Al14–N99.", "eV": {"r²SCAN+rVV10": -1.65, "HSE06-D3(BJ)": -1.51, "rev-vdW-DF2": -1.6, "RPBE": -0.92}, "agreement": "The slab's 3 methods with dispersion agree on the sign, and span 0.14 eV, or 8% of r²SCAN+rVV10's value. RPBE, without dispersion, has the same sign as r²SCAN+rVV10."}, {"quantity": "reaction energy before anything leaves", "definition": "The energy of the path's end less that of the reactants apart.", "eV": {"r²SCAN+rVV10": -1.73, "HSE06-D3(BJ)": -1.59, "rev-vdW-DF2": -1.6, "RPBE": -0.75}, "agreement": "The slab's 3 methods with dispersion agree on the sign, and span 0.14 eV, or 8% of r²SCAN+rVV10's value. RPBE, without dispersion, has the same sign as r²SCAN+rVV10.", "zero_point_term_to_add_eV": {"r²SCAN+rVV10": -0.03}}, {"quantity": "desorption energy of what leaves", "definition": "The energy of the products apart less that of the path's end. It includes the surface's relaxation afterwards, and no barrier to it was searched for.", "eV": {"r²SCAN+rVV10": 0.22, "HSE06-D3(BJ)": 0.25, "rev-vdW-DF2": 0.16, "RPBE": -0.02}, "agreement": "The slab's 3 methods with dispersion agree on the sign, and span 0.09 eV, or 41% of r²SCAN+rVV10's value.", "zero_point_term_to_add_eV": {"r²SCAN+rVV10": -0.12}}], "rate_constants": {"about": "log₁₀ of rates in s⁻¹ over one saddle at one site, by harmonic transition-state theory. Each takes its method's energies, and r²SCAN+rVV10's quantum vibrations of the atoms that the zero-point terms cover, with those under 50 cm⁻¹ raised to that. The spread is that of the methods with dispersion. It isn't the whole error, since tunnelling, other paths, anharmonic motion and the other atoms' entropy are left out. None is given where a barrier is too low for the theory, or from a molecule that the method binds by under 3kT. They haven't been checked against measurements, and aren't rates of growth or etching.", "tables": [{"of": "From the gas over saddle 1. It's for a free site and an ideal gas at 1 Torr, and holds while adsorbed molecules mostly desorb again. None is given where they would mostly fill the site.", "rates": [{"celsius": 1350, "log10_per_second": {"r²SCAN+rVV10": null, "HSE06-D3(BJ)": 4.5, "rev-vdW-DF2": 4.6, "RPBE": 2.4}}, {"celsius": 1600, "log10_per_second": {"r²SCAN+rVV10": 4.5, "HSE06-D3(BJ)": 4.2, "rev-vdW-DF2": 4.3, "RPBE": 2.4}, "spread_in_decades": 0.3}]}, {"of": "From the adsorbed complex over saddle 1. The molecule can desorb instead, so this doesn't rank gases by how readily they react.", "rates": [{"celsius": 1100, "log10_per_second": {"r²SCAN+rVV10": 8.9, "HSE06-D3(BJ)": 8.7, "rev-vdW-DF2": 9.1, "RPBE": 9.8}, "spread_in_decades": 0.4}, {"celsius": 1350, "log10_per_second": {"r²SCAN+rVV10": 9.7, "HSE06-D3(BJ)": 9.5, "rev-vdW-DF2": 9.9, "RPBE": 10.4}, "spread_in_decades": 0.4}, {"celsius": 1600, "log10_per_second": {"r²SCAN+rVV10": 10.3, "HSE06-D3(BJ)": 10.1, "rev-vdW-DF2": 10.4, "RPBE": 10.9}, "spread_in_decades": 0.3}]}]}, "notes": ["HSE06-D3(BJ)'s exact exchange is on VASP's coarser grid (PRECFOCK = Fast). "], "states": {"about": "All of these are r²SCAN+rVV10's, unless a key names another method. An atom's number is its place in the cell, and a bonded neighbour is any atom within about 1.3 times the sum of the covalent radii, which at a saddle can be a mere contact. Energies count from the surface before the step, with any arriving gas far away. An imaginary wavenumber is from DFT's curvature along a direction that the optimiser's model gave, so its size is roughly a lower limit. Stiff vibrations are the harmonic ones above 1300 cm⁻¹, of the atoms around the reacting bonds alone. A slab's gap and edges are those of the whole thin slab at its k-points, surface states and underside included, so they aren't the material's own. Those points omit Γ, so they can overstate even the slab's gap, and serve only to compare states. Where a molecule has no bound empty level, its LUMO is a state of its box. The dipole is the whole cell's, and is positive where its positive end is on top. Bader's charges are from VASP's smooth valence density, in basins that critic2 found, and in tests lay up to 0.23 e from those of our DFT code (about 6% of Si's, and 10% of H's). ", "in_order": [{"state": "the surface before the step", "is": "a minimum", "lengths_Å": {"Al10–H97": 1.59}, "stiff_vibrations_per_cm": [1890, 3439], "bonded_neighbours_Å": {"Al10": "H97 1.59, N12 1.83, N24 1.93, N7 2.00", "H97": "Al10 1.59"}, "bader_charges_e": {"Al10": 2.35, "H97": -0.74}, "gap_eV": {"r²SCAN+rVV10": 3.43, "HSE06-D3(BJ)": 4.17}, "band_edges_from_the_vacuum_eV": {"r²SCAN+rVV10": {"highest_filled": -5.75, "lowest_empty": -2.32}, "HSE06-D3(BJ)": {"highest_filled": -6.23, "lowest_empty": -2.06}}, "dipole_e_Å": 0.68}, {"state": "the arriving gas", "is": "a molecule of N₂H₄", "lengths_Å": {"N100–H101": 1.01}, "stiff_vibrations_per_cm": [1331, 1667, 1681, 3417, 3431, 3526, 3533], "bonded_neighbours_Å": {"N100": "H101 1.01, H102 1.02, N99 1.44", "H101": "N100 1.01"}, "bader_charges_e": {"N100": -0.8, "H101": 0.41}, "homo_lumo_gap_eV": {"r²SCAN+rVV10": 5.73, "HSE06-D3(BJ)": 6.29}}, {"state": "the adsorbed complex", "is": "a minimum off the path, the lowest that was found with the gas whole, which may lie at another site", "energy_eV": -2.48, "lengths_Å": {"N100–H101": 1.02, "N100–Al1": 2.12, "N99–Al13": 2.18}, "bonded_neighbours_Å": {"Al1": "N3 1.83, N16 1.83, N31 1.89, N100 2.12", "Al13": "N12 1.80, N15 1.82, N27 1.89, N99 2.18", "N99": "H103 1.02, H104 1.08, N100 1.48, Al13 2.18", "N100": "H101 1.02, H102 1.08, N99 1.48, Al1 2.12", "H101": "N100 1.02"}, "bader_charges_e": {"Al1": 2.4, "Al13": 2.38, "N99": -1.03, "N100": -1.04, "H101": 0.45, "sum over the atoms from the gas": -0.14}, "gap_eV": {"r²SCAN+rVV10": 3.09, "HSE06-D3(BJ)": 3.79}, "dipole_e_Å": 1.25, "other_bonds_since_the_reactants": "Al1–N100 and Al13–N99 formed"}, {"state": "the path's start", "is": "a minimum", "energy_eV": -2.35, "lengths_Å": {"H101–H97": 3.39, "N100–H101": 1.02, "Al10–H97": 1.6, "N100–Al10": 4.27}, "other_bonds_since_the_reactants": "Al5–N100 formed"}, {"state": "saddle 1", "is": "a saddle", "energy_eV": -1.09, "lengths_Å": {"H101–H97": 0.91, "N100–H101": 1.61, "Al10–H97": 1.93, "N100–Al10": 3.6}, "angles_deg": {"N100–H101–H97": 170, "Al10–H97–H101": 113}, "imaginary_wavenumber_per_cm": 484, "bonded_neighbours_Å": {"Al10": "N12 1.80, N7 1.85, N24 1.88, H97 1.93", "H97": "H101 0.91, Al10 1.93", "N100": "H102 1.02, N99 1.45, Al5 1.88", "H101": "H97 0.91"}, "bader_charges_e": {"Al10": 2.37, "H97": -0.45, "N100": -1.03, "H101": 0.28}, "gap_eV": {"r²SCAN+rVV10": 3.82, "HSE06-D3(BJ)": 4.57}, "dipole_e_Å": 1.08, "other_bonds_since_the_reactants": "Al5–N100 formed"}, {"state": "intermediate 1", "is": "a minimum", "energy_eV": -1.82, "lengths_Å": {"H101–H97": 0.78, "N100–H101": 3.73, "Al10–H97": 2.01, "N100–Al10": 4.14}, "stiff_vibrations_per_cm": [1376, 1444, 1505, 3053, 3423, 3425, 3456, 3784], "bonded_neighbours_Å": {"Al10": "N12 1.78, N24 1.82, N7 1.82, H97 2.01", "H97": "H101 0.78, Al10 2.01", "N100": "H102 1.02, N99 1.50, Al5 1.89", "H101": "H97 0.78"}, "bader_charges_e": {"Al10": 2.38, "H97": -0.16, "N100": -1.1, "H101": 0.1}, "gap_eV": {"r²SCAN+rVV10": 3.76, "HSE06-D3(BJ)": 4.62}, "dipole_e_Å": 1.1, "other_bonds_since_the_reactants": "Al5–N100 and Al9–N99 formed"}, {"state": "saddle 2", "is": "a saddle", "energy_eV": -1.58, "lengths_Å": {"H101–H97": 0.75, "N100–H101": 4.32, "Al10–H97": 3.68, "N100–Al10": 4.16}, "angles_deg": {"N100–H101–H97": 135, "Al10–H97–H101": 64}, "stiff_vibrations_per_cm": [1376, 1445, 1505, 3057, 3423, 3430, 3458, 4241], "bonded_neighbours_Å": {"Al10": "N12 1.77, N24 1.81, N7 1.81", "H97": "H101 0.75", "N100": "H102 1.02, N99 1.49, Al5 1.89", "H101": "H97 0.75"}, "bader_charges_e": {"Al10": 2.35, "H97": -0.07, "N100": -1.1, "H101": 0.04}, "gap_eV": {"r²SCAN+rVV10": 3.68, "HSE06-D3(BJ)": 4.58}, "dipole_e_Å": 1.01, "other_bonds_since_the_reactants": "Al5–N100 and Al9–N99 formed"}, {"state": "the path's end", "is": "a minimum", "energy_eV": -1.73, "lengths_Å": {"H101–H97": 0.77, "N100–H101": 5.18, "Al10–H97": 5.06, "N100–Al10": 4.15}, "stiff_vibrations_per_cm": [1383, 1445, 1502, 3001, 3424, 3428, 3453, 4039], "bonded_neighbours_Å": {"Al10": "N12 1.77, N24 1.81, N7 1.81", "H97": "H101 0.77", "N100": "H102 1.02, N99 1.50, Al5 1.89", "H101": "H97 0.77"}, "bader_charges_e": {"Al10": 2.35, "H97": 0.04, "N100": -1.11, "H101": -0.07}, "gap_eV": {"r²SCAN+rVV10": 3.64, "HSE06-D3(BJ)": 4.53}, "dipole_e_Å": 1.1, "other_bonds_since_the_reactants": "Al5–N100 and Al9–N99 formed"}, {"state": "the surface after the step", "is": "a minimum", "lengths_Å": {"N100–Al10": 4.15}, "stiff_vibrations_per_cm": [1378, 1445, 1506, 3045, 3422, 3430, 3458], "bonded_neighbours_Å": {"Al10": "N12 1.77, N24 1.81, N7 1.81", "N100": "H102 1.02, N99 1.50, Al5 1.89"}, "bader_charges_e": {"Al10": 2.35, "N100": -1.11}, "gap_eV": {"r²SCAN+rVV10": 3.61, "HSE06-D3(BJ)": 4.5}, "band_edges_from_the_vacuum_eV": {"r²SCAN+rVV10": {"highest_filled": -5.37, "lowest_empty": -1.76}, "HSE06-D3(BJ)": {"highest_filled": -6.02, "lowest_empty": -1.53}}, "dipole_e_Å": 1.02, "other_bonds_since_the_reactants": "Al5–N100 and Al9–N99 formed"}, {"state": "the leaving gas", "is": "a molecule of H₂", "lengths_Å": {"H101–H97": 0.74}, "stiff_vibrations_per_cm": [4382], "bonded_neighbours_Å": {"H97": "H101 0.74", "H101": "H97 0.74"}, "bader_charges_e": {"H97": 0.03, "H101": -0.03}, "homo_lumo_gap_eV": {"r²SCAN+rVV10": 10.86, "HSE06-D3(BJ)": 11.46}}]}, "structures": {"about": "Positions in Å of the reacting groups and the atoms that hold them, with the vacuum along +z. The slab is periodic in its plane, so two bonded atoms may be printed a cell apart. The minima and saddles are r²SCAN+rVV10's.", "the path's start": "Al5 4.59 2.50 13.45; N7 4.50 4.37 13.48; Al9 0.73 5.10 13.29; Al10 6.33 5.04 13.63; N12 6.25 6.87 13.47; N24 7.14 4.40 12.00; H97 6.91 4.48 15.01; N99 2.68 2.59 15.68; N100 3.86 1.92 15.19; H101 4.63 2.11 15.83; H102 3.78 0.89 15.10; H103 1.94 2.37 14.99; H104 2.41 2.16 16.56", "saddle 1": "Al5 4.57 2.50 13.50; N7 4.46 4.39 13.34; Al9 0.74 5.08 13.32; Al10 6.20 5.02 13.48; N12 6.27 6.82 13.51; N24 7.15 4.39 12.00; H97 6.19 4.20 15.24; N99 2.98 3.36 15.65; N100 4.21 2.66 15.34; H101 5.48 3.64 15.37; H102 4.35 1.86 15.96; H103 2.18 2.77 15.42; H104 2.95 3.58 16.65", "saddle 2": "Al5 4.39 2.58 13.56; N7 4.53 4.47 13.40; Al9 0.93 4.96 13.49; Al10 6.22 5.13 13.28; N12 6.29 6.88 13.50; N24 7.20 4.39 11.95; H97 7.98 3.31 15.95; N99 2.00 3.70 14.96; N100 3.22 2.83 15.02; H101 7.50 2.91 15.55; H102 2.92 2.01 15.54; H103 1.26 2.99 14.79; H104 1.88 4.09 15.90", "the path's end": "Al5 4.39 2.58 13.57; N7 4.53 4.47 13.39; Al9 0.92 4.95 13.49; Al10 6.21 5.13 13.27; N12 6.29 6.88 13.50; N24 7.20 4.39 11.94; H97 9.16 1.34 14.87; N99 2.00 3.69 14.96; N100 3.23 2.84 15.03; H101 8.87 2.02 15.05; H102 2.93 2.02 15.56; H103 1.27 2.97 14.76; H104 1.86 4.06 15.90"}, "notes_on_the_results": {"doubts": ["In the adsorbed complex, from which the barrier counts, the gas is bonded to Al1 and Al13 and not to the reacting site. By the saddle that hold has given way to Al5–N100, and the value includes that change."]}, "run_times": ["relaxations with the learned potential PET-MAD and D3(BJ) (98 atoms): 45 s on 8 vCPUs (AMD EPYC).", "search for the step's paths with the learned potential PET-MAD and D3(BJ), 2 runs (104 atoms): 2,570 to 2,637 s each on 16 vCPUs (AMD EPYC).", "r²SCAN+rVV10 relaxation in VASP, with the learned potential PET-MAD choosing the steps, 9 runs (98 to 104 atoms): 236 to 394 s each on 32 vCPUs (AMD EPYC, Intel Xeon).", "r²SCAN+rVV10 single point in VASP, after a rough start in RPBE, 14 runs (98 to 104 atoms): 208 to 361 s each on 32 vCPUs (AMD EPYC, Intel Xeon).", "r²SCAN+rVV10 relaxation of a molecule in VASP, with the learned potential PET-MAD choosing the steps, 2 runs (2 to 6 atoms): 53 to 156 s each on 8 vCPUs (AMD EPYC).", "r²SCAN+rVV10 single point of a molecule in VASP, after a rough start in RPBE, 2 runs (2 to 6 atoms): 85 to 120 s each on 8 vCPUs (AMD EPYC).", "r²SCAN+rVV10 search for saddles and their ends in VASP, with the learned potential PET-MAD choosing the steps (104 atoms): 8,202 s on 32 vCPUs (AMD EPYC).", "rev-vdW-DF2 single point of a molecule in VASP, after a rough start in RPBE, 2 runs (2 to 6 atoms): 33 s each on 8 vCPUs (AMD EPYC).", "RPBE single point of a molecule in VASP, after a rough start in RPBE, 2 runs (2 to 6 atoms): 18 to 25 s each on 8 vCPUs (AMD EPYC).", "HSE06-D3(BJ) single point of a molecule in VASP, after a rough start in RPBE, 2 runs (2 to 6 atoms): 25 to 34 s each on 8 vCPUs (AMD EPYC).", "rev-vdW-DF2 single point in VASP, after a rough start in RPBE, 8 runs (98 to 104 atoms): 136 to 257 s each on 16 vCPUs (AMD EPYC, Intel Xeon).", "RPBE single point in VASP, after a rough start in RPBE, 8 runs (98 to 104 atoms): 145 to 225 s each on 16 vCPUs (AMD EPYC, Intel Xeon).", "HSE06-D3(BJ) single point in VASP, after a rough start in RPBE, 8 runs (98 to 104 atoms): 851 to 1,723 s each on 32 vCPUs (AMD EPYC, Intel Xeon).", "r²SCAN+rVV10 force constants by finite differences in VASP, 7 runs (98 to 104 atoms): 2,723 to 7,253 s each on 32 vCPUs (AMD EPYC, Intel Xeon).", "r²SCAN+rVV10 force constants by finite differences in VASP, 2 runs (2 to 6 atoms): 253 to 893 s each on 8 vCPUs (AMD EPYC).", "search for the lowest product with the learned potential PET-MAD and D3(BJ), 2 runs (104 atoms): 230 to 343 s each on 16 vCPUs (Intel Xeon)."]}